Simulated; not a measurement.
{"formula": "NaBaMoF6", "space_group": "P312", "property": "magnetocrystalline anisotropy and orbital moments", "method": {"name": "r²SCAN with spin–orbit coupling, in the projected form, by second variation", "program": "dft", "known_error": "On insulators with first-row d³ or high-spin d⁵ ions in our tests, it missed the measured anisotropy by up to 0.35 meV per magnetic atom. On eight of those in the DFT code, second variation missed by up to 0.13 meV, which was half of that crystal's measured value, and gave the wrong sign for one with a tiny anisotropy. r²SCAN has no unique form for spins that can tilt. On 60 random magnets with small cells, in the DFT code but with older PAW data and coarser k-meshes, the spin–orbit part in its multicollinear form, which we trust less, differed from the projected form's by a median of 21%, and had the other sign for 6. In the projected form, second variation came within 10% of self-consistent runs for 56 of the 58 of those that had both."}, "notes": ["These values belong to the calculated collinear order, which may well not be the real one, and another order would have others.", "The anisotropy field is 2K/M, the magnetic hardness is √(K/μ₀M²), and the bound on the energy product is for a coercivity as large as that field.", "With 4d and 5d ions we have set three insulators against measurements, whose sizes are uncertain by a factor of two or three. For SrRu₂O₆ and NaOsO₃ r²SCAN gave the measured easy axis, but a smaller size, by up to about five times, or fifteen with canting left out. For (NH₄)₂ReF₆, with rubidium standing in for its ammonium, it gave about twice the size that a powder's susceptibility suggests, and the other sign.", "The anisotropy is for 0 K, and includes the dipolar energy. We haven't tested the orbital moments against measurements.", "The remaining notes are on the crystal's structure and ground state.", "The gap in r²SCAN+U may be too narrow, but a U on Mo or W can also open a gap in a crystal that is really a metal.", "r²SCAN+U can choose the wrong magnetic order, or give one to a crystal that really has none."], "caution": "Some of these results are doubtful; see the notes after them.", "structure": {"cell": {"a": 5.726, "c": 5.5}, "sites": [["Na", "1a", 0, 0, 0], ["Ba", "1d", "1/3", "2/3", 0.5], ["Mo", "1e", "2/3", "1/3", 0], ["F", "6l", 0.3609, 0.0409, 0.7893]], "relaxed_in": "r²SCAN+U (U = 2.7 eV on Mo)", "starting_structure": "a calculated one from the Alexandria database"}, "values": {"anisotropy_constant_MJ_per_m3": 0.22, "anisotropy_energy_meV_per_magnetic_atom": 0.21, "easy_axis": "c", "direction_is_clear_of_the_known_error": false, "anisotropy_field_T": 2.4, "magnetic_hardness_parameter": 2.34, "bound_on_the_energy_product_kJ_per_m3": 10, "spin_magnetisation_T": 0.22, "orbital_moments_μB": {"spins along c": {"Mo": -0.07}, "spins along [1 −1 0]": {"Mo": -0.068}}}, "ground_state": {"method": "r²SCAN+U", "program": "dft", "energy_above_hull_meV_per_atom": 8, "magnetic_order": "ferromagnetic", "kind_of_order_is_decided_in_this_method": false}, "notes_on_the_results": {"notes": ["Spin–orbit coupling is added to the collinear state by second variation. In r²SCAN the spin moments within atomic spheres are Mo 1.74, F 0.04 μB. This calculation leaves out the U, so its moments and gap differ from the ground state's. Without spin–orbit coupling, and on a rough k-mesh, the gap is about 3.1 eV.", "The easy axis comes out as c. Spins at right angles to it, along [1 −1 0], cost 0.212 meV per magnetic atom more, so K = 0.218 MJ/m³. In our tests on insulators semilocal functionals have missed by as much as this K, so which direction is easiest is in some doubt.", "In meV per magnetic atom, the energy along [1 −1 0] less that along c is made of +0.214 from spin–orbit coupling in second variation and −0.001 from the dipolar fields between the atoms (without a sample's shape). Half the change in each element's spin–orbit energy is Na +0.000, Ba −0.003, Mo +0.215, F +0.003. That splits what two elements cause together equally between them, and would add up to the first part if second order were exact.", "Orbital moments are means over a site's atoms, projected on orthogonalised (Löwdin) atomic orbitals, in second variation, and positive where parallel to the atom's spin.", "The dipolar part is summed over the spin density of the run without spin–orbit coupling. It leaves out each atom's field on itself, taking an atom to be all the points that lie nearest to it. With touching spheres as the atoms, it would be +0.001 meV per magnetic atom, in place of −0.001.", "In its projected form, r²SCAN sees the spin density only along the direction that is being tested, so a tilt of the spins away from that direction has no exchange field.", "The finest k-mesh has 512 points, with a smearing of 0.05 eV. The directions are compared by their free energies at that smearing. The PAW data and the cutoff, of 627 eV, are the defaults of the DFT code.", "The remaining notes are on the crystal's structure and ground state.", "The magnetic order is undecided, since the lowest states are too close to rank with confidence.", "The gap depends on the order: in r²SCAN+U and on the same k-points, another state, with opposed spins and no net moment, has a gap that is 0.14 eV wider."]}, "run_times": {"this_property": ["r²SCAN single point (9 atoms, 4×4×4 k-mesh, spin-polarised): 28 s on 4 vCPUs (Intel Xeon).", "NumPy and SciPy, dipolar sum over the spin density: 13 s on 4 vCPUs (Intel Xeon).", "r²SCAN single point with force-theorem magnetic anisotropy, continued from the converged state (9 atoms, 4×4×4 k-mesh, 8×8×8 k-mesh for the non-self-consistent bands, spin-polarised): 2.4 min on 4 vCPUs (Intel Xeon).", "Together these used 12 vCPU-minutes."]}}